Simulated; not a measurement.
{"defect": "interstitial Si", "place": "4.2 Å into the amorphous SiO₂ from interface 1, Si(001) under SiO₂", "stack": "SiO₂ on Si(001) (model 3)", "series": ["interstitial Si in a stack of SiO₂ on Si(001) (model 3), by its depth at interface 1, Si(001) under SiO₂"], "model": "The clean cell has 208 atoms and is 10.9 × 10.9 Å in the plane. It repeats 18 Å of Si and 12 Å of amorphous SiO₂, with no vacuum. In the plane the Si has r²SCAN's lattice constant (a = 5.444 Å). The film is one small, fully bonded network of about 2.2 g/cm³, which stands in for the glass. The channel's atoms with one, two and three bonds to O number 2, 5 and 2 at interface 1, and 2, 5 and 0 at interface 2. The cell is one of 48 networks that were annealed by switching bonds under a model of springs, with six H atoms on chosen sorts of site. The learned potential PET-MAD relaxed the lowest, and r²SCAN chose among eight for a low energy, a clean gap, a small field in the channel and a usual density. The cell was aged until 47 anneals and pushes with PET-MAD proposed nothing that r²SCAN put 0.01 eV lower. r²SCAN then relaxed its atoms and its period. A real interface has many local structures, and this is only one. The disorder of so small a cell leaves a built-in field of about 0.5 V/nm in the film, in HSE06, which shifts its levels with depth.", "method": "Plane-wave PAW DFT in our DFT code, with waves that fade out about a cutoff of 510 eV and end at 561, the one k-point (¼, ¼, ¼) and 0.01 eV of Gaussian smearing. The meta-GGA r²SCAN and the screened hybrid HSE06 each relaxed all the atoms, at a fixed lattice. The learned potential PET-MAD, which knows no charge, relaxed 82 starts near this site and proposed 32 forms. Rough neutral single points, and then the relaxed states' orbitals, suggested which charges could be stable with the Fermi level between about -1.6 and 2.7 eV on HSE06's scale below. No charge past ±4 was tried, nor past ±2 in a cell that differs from the clean one only by an O atom or an added H. r²SCAN relaxed the likeliest forms, and some that were built by rule, with the charge +2, +1, 0 or −2. In each charge that it held, it also relaxed any new form among the lowest two that another learned potential found from those forms and 32 or more distortions. That search had two rounds, whose starts and forms are counted together, repeats included. The second had more and other distortions, and handed up to twice as many forms to r²SCAN. HSE06 relaxed the lowest of them and further starts, with the charge +2, +1 or 0. Each charge's lowest state was then solved again, in every functional, with a free spin and a search for lower electronic states. A charge counts only if it stays at the defect. Its periodic images are removed by this study's own solution of Komsa and Pasquarello's model, with a Gaussian charge and a fitted dipole between layers of calculated permittivity, lined up at the far atoms. As a check, HSE06 relaxed each state again in a cell of twice the area, without that search. A layer's band edges are calculated apart, in the same functional on a k-mesh, and lined up by the potential at its inner atoms. They are the bulk material's, and lack a thin layer's confinement, though a monolayer's are those of the lone sheet. A crystal's have r²SCAN's shift from spin–orbit coupling, which nothing else has, and a glass's lie in the tails of its bands. No energy has vibrations or temperature.", "known_errors": "Against 10 measured levels of dangling bonds at Si and SiC under SiO₂, HSE06 was 0.58 eV off on average (28% of the gap). That failed our check, as it did no better between like cases than predicting no change. On Si its +1/0 levels were on average 0.31 eV too low (28%), and its 0/−1 levels 0.13 eV too high (12%). On SiC those of a C adatom over a second-layer C, which may not be the measured centre, were 2.01 eV too high (62%). Against 46 measured levels of main-group defects in bulk crystals, placed in the middle of such stacks' channels, HSE06 gave a value for 43, and was 0.13 eV off on average (7% of the gap). That missed our marks, but beat predicting no change between like cases. Against 24 measured levels of transition metals placed likewise, HSE06 was 0.18 eV off on average (13% of the gap). That passed our check. Against 9 measured levels in insulators, which are less surely assigned, HSE06 gave a value for 7, and was 0.54 eV off on average (8% of the insulator's calculated gap), mostly too low. That missed our marks, but beat predicting no change between like cases. Against 36 measured valence offsets at insulators, HSE06 was 0.73 eV off on average (36% of their size), mostly too low. That missed our marks, but beat predicting no change between like cases. HSE06's isotropic hyperfine couplings were a median of 22% from 9 measured ones. That missed our marks, but beat predicting no change between like cases. This stack's HSE06 barrier for holes from Si into amorphous SiO₂, as a mean over its interfaces, is 0.69 eV (15%) under the median of 4 laboratories' measurements. This stack's HSE06 barrier for electrons from the valence edge of Si into amorphous SiO₂, as a mean over its interfaces, is 0.55 eV (13%) under the median of 2 laboratories' measurements. A 4×4 k-mesh moved r²SCAN's formation energies of seven defects by up to 0.03 eV (about 1%) in a stack on Si that is 12 Å wide, and a Si vacancy's by 0.18 eV (about 5%) in one of 11 Å. The search for forms had one round unless the method says two, and it can miss a lower one, above all in a glass. After one round, a harder search put some charge over 0.1 eV lower in r²SCAN in 18 of 70 random defects, by 0.55 eV on average (19% of those formation energies) and up to 1.3. After two, a third round did so in 8 of 50 others, by 0.47 eV on average (23% of those formation energies) and up to 1.0. A state with fewer than two unpaired electrons had our DFT code's light search for lower electronic states, and its standard one lowered none of 180 such states. In 139 defects, VASP's r²SCAN levels on the same structures differed by 0.02 eV on average (0.8% of the first layer's HSE06 gap).", "notes": ["In HSE06's charge +2, +1 and 0 the added atom has pushed one of the stack's own over 2 Å away. The place given is the added atom's, and the trap may lie several Å from it.", "The defect may have further levels in its own layer's wider gap, since a charge whose orbital lies in the bands of Si can't be kept on it here.", "At a level outside the gap of Si, one of the two charges would in time give its carrier to those bands. It stays at the defect here, since this thin cell's gap is wider or its own atoms hold it."], "conventions": "Edges, levels and orbitals count from each functional's own valence edge of Si, where that layer comes nearest to the defect. A formation energy has the Fermi level there, and exchanges atoms with Si. A solid element has its r²SCAN structure, a dense k-mesh, and no spin unless it's Cr, Mn, Fe, Co or Ni. Atoms keep their numbers in the clean stack. The near atoms' places count from the defect's centre, with z across the layers. Each is at its periodic image nearest that, so a bond may cross the cell's edge. An IAO charge is an atom's charge in our DFT code's intrinsic atomic orbitals. A distortion includes any shift of whole layers against each other, which so small a cell can exaggerate.", "band_edges_eV": {"HSE06": {"Si": {"valence": 0.0, "conduction": 1.13}, "amorphous SiO₂": {"valence": -3.68, "conduction": 3.79}}, "HISS": {"Si": {"valence": 0.0, "conduction": 1.41}, "amorphous SiO₂": {"valence": -4.18, "conduction": 4.36}}, "TASK": {"Si": {"valence": 0.0, "conduction": 1.0}, "amorphous SiO₂": {"valence": -3.49, "conduction": 5.01}}, "r²SCAN": {"Si": {"valence": 0.0, "conduction": 0.76}, "amorphous SiO₂": {"valence": -3.1, "conduction": 3.26}}, "G₀W₀ from HSE06, in the bulk crystal, on HSE06's scale, with no like correction to the defect's levels": {"known_error": "G₀W₀'s edges aren't shown to be better than the hybrids'. It has no vertex terms or vibrations, its gap of Si is 1.41 eV, or 26% over the 1.12 measured at room temperature, and a start from r²SCAN made seven crystals' gaps 6 to 15% narrower.", "Si": {"valence": -0.55, "conduction": 0.86}}}, "lowest held charges as the Fermi level rises through the gap of Si": {"HSE06": ["+1", "0"], "HISS": ["+1", "0"], "TASK": ["0"], "r²SCAN": ["0"]}, "charge_transition_levels": [{"charges": "+2/+1", "eV": {"HSE06": -0.72, "HISS": -0.6, "TASK": -1.77, "r²SCAN": -1.12}, "against Si": {"under the valence edge": ["HSE06", "HISS", "TASK", "r²SCAN"]}, "in_HSE06": {"both_charges_can_be_the_lowest": true, "mass_weighted_distortion_angstrom_root_u": 12.7, "note": "The two charges differ in their bonds, so the distortion and any relaxation energy include that rebonding, which may have a barrier.", "from the edges of Si, eV": {"over_valence": -0.72, "under_conduction": 1.85}, "from the edges of amorphous SiO₂, eV": {"over_valence": 2.96, "under_conduction": 4.51}, "eV in a cell of twice the area": -0.8}}, {"charges": "+1/0", "eV": {"HSE06": 0.08, "HISS": 0.3, "TASK": -0.19, "r²SCAN": -0.09}, "against Si": {"in the gap": ["HSE06", "HISS"], "under the valence edge": ["TASK", "r²SCAN"]}, "in_HSE06": {"both_charges_can_be_the_lowest": true, "mass_weighted_distortion_angstrom_root_u": 10.8, "note": "The two charges differ in their bonds, so the distortion and any relaxation energy include that rebonding, which may have a barrier.", "from the edges of Si, eV": {"over_valence": 0.08, "under_conduction": 1.04}, "from the edges of amorphous SiO₂, eV": {"over_valence": 3.77, "under_conduction": 3.7}, "at the fixed atoms of charge +1": {"vertical_level_eV": 1.27, "relaxation_energy_eV": 1.19}, "eV in a cell of twice the area": 0.05}}], "U = E(q+1) + E(q−1) − 2E(q), in eV, by q": {"+1": {"HSE06": 0.81, "HISS": 0.9, "TASK": 1.57, "r²SCAN": 1.02}}, "charge_states": [{"charge": "+2", "formation_energy_eV": {"HSE06": 3.82, "HISS": 3.66, "r²SCAN": 4.3}, "in_HSE06": {"net_spin_moment_mu_B": 0, "atoms": [{"atom": "Si209", "bonds_angstrom": {"O153": 1.577, "O198": 1.58, "O201": 1.619, "O193": 1.74}, "bond_angles_degrees": [101.9, 106.5, 107.9, 108.0, 113.5, 117.9], "iao_charge": 1.83}, {"atom": "Si137", "bonds_angstrom": {"O193": 1.883, "O188": 1.914, "O152": 1.949}, "bond_angles_degrees": [74.2, 88.7, 111.5], "iao_charge": 0.97, "iao_charge_in_the_clean_stack": 1.85}, {"atom": "O153", "bonds_angstrom": {"Si209": 1.577, "Si118": 1.648}, "bond_angles_degrees": [166.2], "iao_charge": -0.91, "iao_charge_in_the_clean_stack": -0.92}, {"atom": "O198", "bonds_angstrom": {"Si209": 1.58, "Si117": 1.624}, "bond_angles_degrees": [146.0], "iao_charge": -0.92, "iao_charge_in_the_clean_stack": -0.93}, {"atom": "O201", "bonds_angstrom": {"Si209": 1.619, "Si125": 1.666}, "bond_angles_degrees": [155.4], "iao_charge": -0.9, "iao_charge_in_the_clean_stack": -0.91}], "new_bonds_angstrom": {"Si137–O152": 1.95, "Si137–O188": 1.91, "O153–Si209": 1.58, "O193–Si209": 1.74, "O198–Si209": 1.58, "O201–Si209": 1.62}, "broken_bonds_angstrom": {"Si137–O153": 4.12, "Si137–O198": 4.01, "Si137–O201": 2.83}, "largest_move_of_a_host_atom_angstrom": {"within 5 Å": 2.88, "beyond": 0.22}, "included_correction_for_periodic_images_eV": 0.43, "near_atoms_angstrom": {"Si209": [-0.32, -0.2, 0.27], "O201": [0.46, -0.07, -1.14], "O153": [0.35, 0.42, 1.56], "O198": [-1.81, 0.28, 0.05], "O193": [-0.39, -1.93, 0.49], "Si125": [0.7, -0.31, -2.77], "Si137": [0.45, -2.89, -0.89], "Si117": [-2.8, 1.24, -0.81], "Si118": [1.31, 0.77, 2.85], "O152": [0.21, -2.02, -2.62], "O200": [-2.55, 1.06, -2.4], "O206": [-2.4, 2.76, -0.4], "O191": [2.27, 0.02, -2.92], "O176": [2.69, 1.26, 2.24], "O179": [2.12, 3.19, -0.24], "O188": [-1.29, -3.42, -1.51], "O194": [1.47, -0.62, 3.65]}}, "change of HSE06's formation energy in a cell of twice the area, eV": 0.09, "higher_forms_without_the_electronic_search": {"r²SCAN": [{"eV_higher": 0.68, "net_spin_moment_mu_B": 0, "new_bonds_angstrom": {"O153–Si209": 1.9, "O198–Si209": 1.84}}]}}, {"charge": "+1", "formation_energy_eV": {"HSE06": 3.09, "HISS": 3.06, "r²SCAN": 3.19}, "in_HSE06": {"net_spin_moment_mu_B": 1, "atoms": [{"atom": "Si209", "bonds_angstrom": {"O198": 1.61, "O193": 1.612, "O153": 1.614, "O201": 1.627}, "bond_angles_degrees": [103.6, 104.0, 105.3, 110.0, 111.0, 122.7], "iao_charge": 1.84}, {"atom": "Si137", "bonds_angstrom": {"O193": 1.587, "O188": 1.861, "Si132": 2.326}, "bond_angles_degrees": [95.1, 105.2, 109.4], "iao_charge": 0.85, "iao_charge_in_the_clean_stack": 1.85}, {"atom": "Si132", "bonds_angstrom": {"O182": 1.601, "O180": 1.607, "O158": 1.646, "Si137": 2.326}, "bond_angles_degrees": [93.6, 108.4, 110.3, 111.1, 116.0, 117.2], "iao_charge": 1.49, "iao_charge_in_the_clean_stack": 1.85}, {"atom": "O193", "bonds_angstrom": {"Si137": 1.587, "Si209": 1.612}, "bond_angles_degrees": [160.4], "iao_charge": -0.89, "iao_charge_in_the_clean_stack": -0.92}, {"atom": "O153", "bonds_angstrom": {"Si209": 1.614, "Si118": 1.639}, "bond_angles_degrees": [157.6], "iao_charge": -0.91, "iao_charge_in_the_clean_stack": -0.92}, {"atom": "O198", "bonds_angstrom": {"Si209": 1.61, "Si117": 1.622}, "bond_angles_degrees": [137.8], "iao_charge": -0.93, "iao_charge_in_the_clean_stack": -0.93}, {"atom": "O201", "bonds_angstrom": {"Si209": 1.627, "Si125": 1.653}, "bond_angles_degrees": [137.7], "iao_charge": -0.91, "iao_charge_in_the_clean_stack": -0.91}], "new_bonds_angstrom": {"Si132–Si137": 2.33, "Si137–O188": 1.86, "O153–Si209": 1.61, "O193–Si209": 1.61, "O198–Si209": 1.61, "O201–Si209": 1.63}, "broken_bonds_angstrom": {"Si132–O193": 3.14, "Si137–O153": 4.05, "Si137–O198": 3.84, "Si137–O201": 3.84}, "largest_move_of_a_host_atom_angstrom": {"within 5 Å": 2.63, "beyond": 0.76}, "hirshfeld_spins": {"Si137": 0.59, "Si132": 0.11}, "hyperfine_couplings_MHz": [{"atom": "Si137", "isotope": "Si-29", "isotropic": -745.4, "principal_values": [-892.2, -676.0, -668.1]}, {"atom": "Si132", "isotope": "Si-29", "isotropic": -234.2, "principal_values": [-265.7, -218.7, -218.2]}, {"atom": "O193", "isotope": "O-17", "isotropic": -32.2, "principal_values": [-55.6, -21.8, -19.3]}, {"atom": "O188", "isotope": "O-17", "isotropic": -25.9, "principal_values": [-38.7, -19.7, -19.1]}], "included_correction_for_periodic_images_eV": 0.13, "near_atoms_angstrom": {"Si209": [-0.06, 0.19, 0.07], "O193": [0.19, -1.4, 0.14], "O201": [0.45, 0.59, -1.42], "O198": [-1.63, 0.53, 0.09], "O153": [0.64, 0.76, 1.41], "Si125": [0.72, -0.16, -2.87], "Si137": [-0.03, -2.96, -0.04], "Si117": [-2.7, 1.34, -0.83], "O152": [0.2, -1.75, -2.73], "Si118": [1.43, 0.71, 2.85], "O200": [-2.48, 1.1, -2.42], "O188": [-1.37, -3.24, -1.3], "O191": [2.33, 0.04, -3.04], "O206": [-2.46, 2.92, -0.53], "O179": [2.01, 3.3, -0.32], "O194": [1.54, -0.79, 3.47], "O176": [2.88, 1.3, 2.57], "O180": [-2.02, -2.42, 2.61], "Si132": [-1.33, -3.61, 1.78], "O158": [-2.42, -4.4, 0.84], "O182": [-0.46, -4.49, 2.79]}}, "change of HSE06's formation energy in a cell of twice the area, eV": 0.01, "higher_forms_without_the_electronic_search": {"r²SCAN": [{"eV_higher": 0.61, "net_spin_moment_mu_B": 1, "new_bonds_angstrom": {"Si118–Si209": 2.42, "O153–Si209": 1.61, "O179–Si209": 1.88}, "broken_bonds_angstrom": {"Si118–O153": 3.2}}, {"eV_higher": 0.65, "net_spin_moment_mu_B": 1, "new_bonds_angstrom": {"O206–Si209": 1.85}}, {"eV_higher": 0.71, "net_spin_moment_mu_B": 1, "new_bonds_angstrom": {"Si137–O152": 2.1, "O153–Si209": 1.59, "O193–Si209": 1.71, "O198–Si209": 1.59, "O201–Si209": 1.62}, "broken_bonds_angstrom": {"Si137–O153": 4.0, "Si137–O198": 4.24, "Si137–O201": 2.99}}, {"eV_higher": 1.05, "net_spin_moment_mu_B": 1, "new_bonds_angstrom": {"O206–Si209": 1.94}}, {"eV_higher": 1.45, "net_spin_moment_mu_B": 1, "new_bonds_angstrom": {"O153–Si209": 2.0, "O179–Si209": 2.12}}]}}, {"charge": "0", "formation_energy_eV": {"HSE06": 3.18, "HISS": 3.36, "r²SCAN": 3.1}, "in_HSE06": {"net_spin_moment_mu_B": 0, "atoms": [{"atom": "Si209", "bonds_angstrom": {"O198": 1.639, "O153": 1.667, "O201": 1.673, "Si137": 2.388}, "bond_angles_degrees": [100.5, 101.5, 103.9, 105.2, 120.5, 127.2], "iao_charge": 1.36}, {"atom": "Si137", "bonds_angstrom": {"O193": 1.63, "Si209": 2.388}, "bond_angles_degrees": [94.7], "iao_charge": 0.49, "iao_charge_in_the_clean_stack": 1.85}, {"atom": "O153", "bonds_angstrom": {"Si118": 1.625, "Si209": 1.667}, "bond_angles_degrees": [154.7], "iao_charge": -0.91, "iao_charge_in_the_clean_stack": -0.92}, {"atom": "O198", "bonds_angstrom": {"Si117": 1.616, "Si209": 1.639}, "bond_angles_degrees": [137.1], "iao_charge": -0.92, "iao_charge_in_the_clean_stack": -0.93}, {"atom": "O201", "bonds_angstrom": {"Si125": 1.641, "Si209": 1.673}, "bond_angles_degrees": [129.3], "iao_charge": -0.91, "iao_charge_in_the_clean_stack": -0.91}], "new_bonds_angstrom": {"Si137–Si209": 2.39, "O153–Si209": 1.67, "O198–Si209": 1.64, "O201–Si209": 1.67}, "broken_bonds_angstrom": {"Si137–O153": 3.17, "Si137–O198": 3.62, "Si137–O201": 3.23}, "largest_move_of_a_host_atom_angstrom": {"within 5 Å": 2.24, "beyond": 0.85}, "localised_orbitals": [{"eV": -0.4, "spin": "both", "filling": 1.0, "share_on_the_near_atoms": 0.89, "largest_shares": {"Si137": 0.47, "Si209": 0.21, "O193": 0.09}}], "included_correction_for_periodic_images_eV": 0.0, "near_atoms_angstrom": {"Si209": [0.0, 0.0, 0.0], "O198": [-1.61, 0.3, 0.0], "O153": [0.58, 0.69, 1.4], "O201": [0.42, 0.63, -1.49], "Si137": [1.07, -2.13, 0.04], "Si125": [0.69, -0.14, -2.91], "O193": [0.06, -2.77, 1.15], "Si117": [-2.64, 1.22, -0.83], "Si118": [1.41, 0.7, 2.8], "O152": [0.2, -1.72, -2.78], "O200": [-2.51, 1.08, -2.44], "O206": [-2.35, 2.78, -0.46], "O188": [-1.4, -3.28, -1.45], "O191": [2.31, 0.07, -3.11], "O194": [1.56, -0.79, 3.47], "O179": [2.1, 3.31, -0.2], "O176": [2.86, 1.29, 2.48]}}, "change of HSE06's formation energy in a cell of twice the area, eV": -0.02, "higher_forms_without_the_electronic_search": {"HSE06": [{"eV_higher": 0.16, "net_spin_moment_mu_B": 0, "new_bonds_angstrom": {"Si132–Si137": 2.38, "O153–Si209": 1.63, "O193–Si209": 1.58, "O198–Si209": 1.61, "O201–Si209": 1.64}, "broken_bonds_angstrom": {"Si132–O193": 2.82, "Si137–O153": 3.88, "Si137–O198": 4.17, "Si137–O201": 3.64}}], "r²SCAN": [{"eV_higher": 0.15, "net_spin_moment_mu_B": 0, "new_bonds_angstrom": {"Si132–Si137": 2.38, "O153–Si209": 1.63, "O193–Si209": 1.59, "O198–Si209": 1.61, "O201–Si209": 1.64}, "broken_bonds_angstrom": {"Si132–O193": 2.81, "Si137–O153": 3.8, "Si137–O198": 4.2, "Si137–O201": 3.58}}, {"eV_higher": 0.34, "net_spin_moment_mu_B": 0, "new_bonds_angstrom": {"Si125–Si209": 2.32, "O201–Si209": 1.69}, "broken_bonds_angstrom": {"Si125–O201": 2.98}}, {"eV_higher": 0.54, "net_spin_moment_mu_B": 0, "new_bonds_angstrom": {"Si117–Si209": 2.36, "O153–Si209": 1.66, "O198–Si209": 1.61, "O201–Si209": 1.66}, "broken_bonds_angstrom": {"Si117–O198": 3.34, "Si137–O153": 3.26, "Si137–O201": 3.23}}, {"eV_higher": 0.67, "net_spin_moment_mu_B": 0, "new_bonds_angstrom": {"Si118–Si209": 2.35, "O153–Si209": 1.66}, "broken_bonds_angstrom": {"Si118–O153": 3.05}}, {"eV_higher": 0.72, "net_spin_moment_mu_B": 0, "new_bonds_angstrom": {"Si137–O152": 1.63, "O153–Si209": 1.61, "O193–Si209": 1.62, "O198–Si209": 1.59, "O201–Si209": 1.68}, "broken_bonds_angstrom": {"Si125–O152": 3.36, "Si137–O153": 4.22, "Si137–O193": 2.99, "Si137–O198": 4.02}}, {"eV_higher": 0.75, "net_spin_moment_mu_B": 0, "new_bonds_angstrom": {"Si125–Si209": 2.53, "O153–Si209": 1.68, "O198–Si209": 1.65, "O201–Si209": 1.64}, "broken_bonds_angstrom": {"Si125–O201": 2.78, "Si137–O153": 3.43, "Si137–O198": 4.01}}, {"eV_higher": 1.03, "net_spin_moment_mu_B": 0, "new_bonds_angstrom": {"O183–Si209": 2.07, "O198–Si209": 1.82, "O206–Si209": 1.63}, "broken_bonds_angstrom": {"Si117–O206": 3.39}}, {"eV_higher": 1.14, "net_spin_moment_mu_B": 0, "new_bonds_angstrom": {"O153–Si209": 1.83, "O198–Si209": 1.68, "O201–Si209": 1.83}, "broken_bonds_angstrom": {"Si137–O198": 3.55}}, {"eV_higher": 1.19, "net_spin_moment_mu_B": 0, "new_bonds_angstrom": {"O153–Si209": 1.66, "O198–Si209": 1.65}, "broken_bonds_angstrom": {"Si137–O153": 2.82, "Si137–O198": 3.5}}, {"eV_higher": 1.94, "net_spin_moment_mu_B": 0, "new_bonds_angstrom": {"O206–Si209": 2.01}}]}}], "to_add_to_HSE06's_formation_energies_eV": {"with Si from amorphous SiO₂ that is in equilibrium with the element O": 8.58}, "charges_tried_and_not_held": {"r²SCAN": {"−2": "an electron lay in the stack's own empty states, wholly or in part"}}, "agreement_of_the_functionals": {"formation_energies_of_one_sign": "3 of 3"}, "run_times": ["r²SCAN relaxation in our DFT code (208 atoms): 37 s on 16 vCPUs (AMD EPYC).", "search of the defect's forms with the learned potential PET-MAD, 2 runs (209 atoms): 345 to 461 s each on 16 vCPUs (AMD EPYC).", "r²SCAN single point with a search for lower states in our DFT code (208 atoms): 67 s on 16 vCPUs (AMD EPYC).", "r²SCAN rough single points on the proposed forms in our DFT code, 8 runs (209 atoms): 83 to 122 s each on 16 vCPUs (AMD EPYC 9755, Intel Xeon 6975P-C).", "r²SCAN relaxation in our DFT code, 43 runs (208 to 209 atoms): 10 to 33 s each on one H100.", "relaxations with a learned potential, and not DFT, 5 runs (209 atoms): 10 to 13 s each on one shared H100.", "r²SCAN single point with a search for lower states in our DFT code, 4 runs (209 atoms): 11 to 13 s each on one H100.", "HSE06 relaxation in our DFT code, 2 runs (208 to 416 atoms): 17 to 32 s each on one H200.", "HSE06 single point with a search for lower states in our DFT code (208 atoms): 27 s on one H200.", "HSE06 relaxation in our DFT code, 9 runs (209 to 417 atoms): 15 to 62 s each on one H100.", "HSE06 single point with a search for lower states in our DFT code, 5 runs (209 atoms): 26 to 58 s each on one H100.", "HISS single point with a search for lower states in our DFT code, 3 runs (209 atoms): 42 to 50 s each on one H100.", "HISS single point with a search for lower states in our DFT code (208 atoms): 50 s on one H200.", "TASK single point with a search for lower states in our DFT code, 3 runs (209 atoms): 12 to 13 s each on one H100.", "TASK single point with a search for lower states in our DFT code (208 atoms): 72 s on 16 vCPUs (AMD EPYC)."]}